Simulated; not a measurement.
{"formula": "MgSnGeCl6", "space_group": "P4_2nm", "property": "Mössbauer parameters", "of": {"nucleus": "119Sn"}, "method": {"name": "r²SCAN+rVV10", "program": "dft", "known_error": "In our tests its isomer shifts missed 27 measured ones by 0.12 mm/s on average, and its splittings were typically a quarter off, and too large for tin(II)."}, "notes": ["The parameters are for atoms at rest. Velocities are for the γ ray of 23.87 keV. The splitting has the sign of eQVzz, for the excited level's tabulated quadrupole moment Q of −132 mb (Stone, IAEA, INDC(NDS)-0833, 2021).", "The isomer shift is against CaSnO₃ or SnO₂, from the density at the nucleus by a straight line that is fitted to the measured shifts of 27 sites. How well it ranks similar crystals hasn't been tested.", "Spin–orbit coupling is left out, which can move the gradients at and beside Sn. In our tests it moved some heavy elements' by next to nothing, and Bi's in Bi₂Se₃ by over half.", "The remaining notes are on the crystal's structure and ground state.", "The gap of a halide in r²SCAN+rVV10 is typically 25 to 35% too narrow, by our tests."], "structure": {"cell": {"a": 6.301, "c": 11.849}, "sites": [["Mg", "2a", 0, 0, 0], ["Sn", "2a", 0, 0, 0.3335], ["Ge", "2a", 0, 0, 0.6683], ["Cl", "4c", 0.1832, 0.1832, 0.8366], ["Cl", "4c", 0.1992, 0.1992, 0.1517], ["Cl", "4c", 0.2207, 0.2207, 0.5059]], "relaxed_in": "r²SCAN+rVV10", "starting_structure": "a calculated one from the Alexandria database"}, "values": {"sites": {"Sn": {"isomer_shift_mm_per_s": 4.4, "quadrupole_splitting_mm_per_s": 0.24, "Vzz_1e21_V_per_m2": -2.66, "asymmetry": 0.8, "Vzz_axis": "along c"}}}, "ground_state": {"method": "r²SCAN+rVV10", "program": "dft", "energy_above_hull_meV_per_atom": 83, "magnetic_order": "none"}, "notes_on_the_results": {"notes": ["By Löwdin's projections, Sn's valence shell holds 1.96 s and 1.29 p electrons, of which the p orbital along the axis of Vzz holds 0.45 electrons, and the two across it 0.42 each on average. These counts move charge from anions to cations, so they compare only between sites with like neighbours, and to about 0.03 electron. In our tests an imbalance of under 0.2 electron followed the gradient poorly. In a few test crystals an s electron was worth about +3.6 mm/s of shift, and a p electron −0.4."]}, "run_times": {"this_property": ["r²SCAN+rVV10 single point with electric field gradients (18 atoms, 100 k-points): 79 s on 4 vCPUs (Intel Xeon).", "r²SCAN+rVV10 single point (18 atoms, 100 k-points): 76 s on 4 vCPUs (Intel Xeon).", "Together these used 10 vCPU-minutes."]}}